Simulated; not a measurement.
{"formula": "Mg3TiPd4", "space_group": "P4/mmm", "property": "Bader charges", "method": {"name": "r²SCAN, with Bader's analysis of the density", "program": "our DFT code", "known_error": "In our tests on over 100 crystals, our DFT code's and VASP's mean charges of an element differed by 0.01 e in the median, and by about 0.3 e at most, in perchlorates, where our DFT code's match a calculation with all the electrons."}, "notes": ["Sites are numbered by element in the order of the structure's list, and are given only where an element's atoms differ by 0.05 e or more.", "A Bader charge is not an oxidation state: in a salt it's usually smaller, and in an alloy it also counts how the atoms share the space.", "Our own script averages the atoms' charges, and gives any maximum of the density on a bond between two like atoms of a non-metal or metalloid to those atoms.", "Electrons between the atoms, as in an electride, count as an atom's unless the density has a maximum there."], "values": {"mean_charges_e": {"Mg": 1.58, "Ti": 1.52, "Pd": -1.56}, "charges_of_unlike_sites_e": {"Pd1": -1.62, "Pd2": -1.51}, "mean_basin_volumes_Å3": {"Mg": 5.6, "Ti": 9.7, "Pd": 25.0}}, "structure": {"cell": {"a": 3.127, "c": 12.975}, "sites": [["Mg", "1a", 0, 0, 0], ["Mg", "2g", 0, 0, 0.2496], ["Ti", "1b", 0, 0, 0.5], ["Pd", "2h", 0.5, 0.5, 0.1254], ["Pd", "2h", 0.5, 0.5, 0.3839]], "relaxed_in": "r²SCAN", "starting_structure": "a calculated one from the Alexandria database"}, "ground_state": {"method": "r²SCAN", "program": "our DFT code", "energy_above_hull_meV_per_atom": 7, "magnetic_order": "none"}, "run_times": {"this_property": ["Our DFT code, r²SCAN single point with Bader charges (8 atoms, 676 k-points): 22 s on 4 vCPUs (AMD EPYC)."]}}